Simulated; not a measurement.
{"formula": "MgMnPd6", "space_group": "I4mm", "property": "magnetic ground state among collinear orders", "method": {"name": "r²SCAN", "program": "dft", "known_error": "On metals of V to Ni other than oxides and halides in our tests, it told rightly whether a magnet has a net moment or is an antiferromagnet in 82 of 96, made strong magnets' net moments 14% too large on average, and gave moments to 13 of 22 that have no magnetic order. Its competing phases and elements may have used any of our builds. Put on one zero, their energies agreed within 0.13 meV per atom in nine of ten, but about one magnetic run in fifty ended in another state."}, "notes": ["The moments are spins alone, and a site's is that within a sphere whose radius is about 0.4 of its atom's shortest bond.", "A label such as Pd1 counts that element's sites, in the structure's order.", "Moments that are too large can reverse the polarisation's sign, as they do in iron.", "In our tests r²SCAN made most magnetic metals' net moments too large, a few by over half. A weak moment can be several times too large, and even a large one may not be real."], "caution": "Some of these results are doubtful; see the notes after them.", "structure": {"cell": {"a": 3.917, "c": 15.693}, "sites": [["Mg", "2a", 0, 0, 0], ["Mn", "2a", 0, 0, 0.2477], ["Pd", "2a", 0, 0, 0.4988], ["Pd", "2a", 0, 0, 0.7495], ["Pd", "4b", 0, 0.5, 0.1255], ["Pd", "4b", 0, 0.5, 0.3727]], "relaxed_in": "r²SCAN", "starting_structure": "a calculated one from the Open Quantum Materials Database"}, "values": {"magnetic_order": "ferromagnetic", "kind_of_order_is_decided_in_this_method": false, "net_moment_μB_per_formula_unit": 5.29, "magnetisation_T": 0.51, "site_moments_μB": {"Mn": 4.2, "Pd1": 0.12, "Pd2": 0.22, "Pd3": 0.17, "Pd4": 0.18}, "spin_polarisation_at_fermi_level_percent": -39, "list_of_orders": [{"order": "parallel spins", "energy_meV_per_magnetic_atom": 0}, {"order": "spins opposed in 1/4 of the Mn–Mn pairs at 3.92 Å and 1/4 at 8.32 Å", "energy_meV_per_magnetic_atom": 3.8}, {"order": "spins opposed in none of the Mn–Mn pairs at 3.92 Å and all at 8.32 Å", "energy_meV_per_magnetic_atom": 6.6}, {"order": "spins opposed in half of the Mn–Mn pairs at 3.92 Å and half at 8.32 Å", "energy_meV_per_magnetic_atom": 21}, {"order": "spins opposed in all of the Mn–Mn pairs at 3.92 Å and half at 8.32 Å", "energy_meV_per_magnetic_atom": 34}]}, "ground_state": {"method": "r²SCAN", "program": "dft", "energy_above_hull_meV_per_atom": 2}, "notes_on_the_results": {"notes": ["By their coarse meshes of k-points, the list's energies can be several meV off.", "The polarisation is averaged over about 0.1 eV, and is negative since it favours the minority spin.", "The magnetic order is undecided, since the lowest states are too close to rank with confidence. One of them has opposed spins and no net moment, and the values are for another.", "This is the lowest state found from five collinear starts. The list's distances and energies, per Mn, are from rougher runs with fewer k-points, on the structure relaxed from parallel spins. With the full k-points, and relaxed only where that promised a gain, the best other state of short period (spins opposed in none of the pairs at 3.92 Å and all at 8.32 Å) lies 5.0 meV per Mn higher. An order that turns over less often, as with two layers up and two down, or unevenly, as with one spin in four, lies closer to parallel spins, at +2.2 meV per Mn with the full k-points, but isn't counted as the best other state."]}}